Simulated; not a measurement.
{"formula": "Ba2YInSe5", "space_group": "Cmc2_1", "property": "relaxed structure and ground state", "method": {"name": "MS2", "program": "VASP 6.6.1", "in_general": "The crystal is relaxed with density functional theory in VASP, a plane-wave PAW code, using MS2, a meta-GGA functional, with spin. DFT starts from a learned potential's guess (PET-MAD or PET-OMat) where that lies near the starting structure, and from the starting structure too where the guess goes far. A few collinear magnetic orders are tried wherever a moment survives, and the relaxation keeps the starting symmetry unless such an order lowers it. All this is at 0 K, for perfectly ordered crystals, without zero-point energy, spin–orbit coupling, a Hubbard U or long-range dispersion forces. VASP gives the energies, forces and stresses, and our own optimiser moves the atoms and the cell, with the stress corrected for the finite cutoff. In our tests, runs on one structure settled in states up to 0.17 eV per atom apart, and volumes were up to 8% too small."}, "values": {"volume_Å3_per_atom": 30.04, "density_g_per_cm3": 5.36, "formation_energy_eV_per_atom": -1.772, "band_gap_eV": 1.56, "least_direct_gap_eV": 1.56, "magnetic_order": "none"}, "structure": {"cell": {"a": 4.279, "b": 18.908, "c": 13.366}, "sites": [["Ba", "4a", 0, 0.1178, 0], ["Ba", "4a", 0, 0.1316, 0.3672], ["Y", "4a", 0, 0.2105, 0.6631], ["In", "4a", 0, 0.4464, 0.2438], ["Se", "4a", 0, 0.0507, 0.6307], ["Se", "4a", 0, 0.2911, 0.0234], ["Se", "4a", 0, 0.3125, 0.3116], ["Se", "4a", 0, 0.3561, 0.6809], ["Se", "4a", 0, 0.4958, 0.9143]], "relaxed_in": "MS2", "starting_structure": "a measured one from the Crystallography Open Database", "before_relaxation": {"space_group": "Cmc2_1", "cell": {"a": 4.252, "b": 18.74, "c": 13.271}, "sites": [["Ba", "4a", 0, 0.1171, 0], ["Ba", "4a", 0, 0.1325, 0.3682], ["Y", "4a", 0, 0.211, 0.6635], ["In", "4a", 0, 0.4481, 0.2447], ["Se", "4a", 0, 0.0502, 0.6319], ["Se", "4a", 0, 0.291, 0.0235], ["Se", "4a", 0, 0.313, 0.3119], ["Se", "4a", 0, 0.357, 0.6816], ["Se", "4a", 0, 0.4951, 0.9156]]}}, "measured": ["Measured at 153 K: a = 4.252 Å, b = 18.740 Å and c = 13.271 Å (Yin et al., Inorganic Chemistry, 2012; COD 4329518). The relaxed volume is 2.3% larger. In the measured cell, the relaxed fractional coordinates put every atom within 0.04 Å of its measured place."], "notes_on_the_results": {"notes": ["Relaxed Ba₂YInSe₅: space group Cmc2_1, 18 atoms in the primitive cell, 30.04 Å³ per atom, 5.36 g/cm³", "Neighbours: Ba1 and Ba2 have 8 Se at 3.27 to 3.84 Å. Y has 6 Se at 2.76 to 3.05 Å [YSe₆ octahedron, uneven bonds, angles 84 to 98°]. In has 4 Se (1 at 2.53, 2 at 2.62 and 1 at 2.69 Å) [InSe₄, with angles of 96, 102, 109 and 121°]. Se1 has 2 In at 2.62 Å (109° apart), 1 Y at 3.05 Å and 2 Ba at 3.63 and 3.84 Å. Se2 has 2 Y at 2.84 Å (98° apart) and 3 Ba (1 at 3.29 and 2 at 3.33 Å). Se3 has 1 In at 2.69 Å, 2 Y at 2.95 Å and 3 Ba (1 at 3.50 and 2 at 3.56 Å). Se4 has 1 Y at 2.76 Å and 4 Ba (2 at 3.27 and 2 at 3.29 Å). Se5 has 1 In at 2.53 Å and 4 Ba (2 at 3.28 and 2 at 3.35 Å). The shortest Y–In distance is 3.81 Å.", "Formation energy: −1.772 eV per atom, from bcc Ba (space group Im-3m), hcp Y (space group P6_3/mmc, ferromagnetic in MS2, unlike the real metal), tetragonal In (space group I4/mmm) and trigonal Se (space group P3_121).", "Magnetism: no moments survive from a start with parallel spins.", "Band gap (MS2): 1.56 eV, direct, at Γ."]}, "run_times": {"this_calculation": ["VASP, MS2 single point (18 atoms, 10 k-points, spin-polarised, light settings): 18 min on 4 vCPUs (AMD EPYC).", "VASP, MS2 single point (18 atoms, 81 k-points): 9.2 min on 16 vCPUs (AMD EPYC).", "The learned potential PET-OMat, finite-difference Hessian to precondition DFT's relaxation (18 atoms): 9 s on 4 vCPUs (AMD EPYC).", "VASP, MS2 relaxation (18 atoms, 10 k-points, 3 steps): 8.0 min on 16 vCPUs (AMD EPYC).", "VASP, MS2 single point with band energies (18 atoms, 20 k-points, bands at 59 k-points): 9.7 min on 16 vCPUs (AMD EPYC).", "Together these used 8.4 vCPU-hours."]}}